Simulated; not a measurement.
{"formula": "GaPO4", "space_group": "P3_121", "property": "Seebeck coefficient against doping and temperature", "of": {"carriers": "holes"}, "method": {"name": "Boltzmann equation at a constant relaxation time, on HSE06's bands with spin–orbit coupling, as our own script fitted them to its levels and r²SCAN's", "program": "The DFT code and BoltzTraP2 26.3.1", "known_error": "In our only tests with gaps over 1 eV in r²SCAN, on three oxides and TiCoSb, whose gaps reach 2.2 eV, it fell short of all 14 measured coefficients, typically by a third. Our checks add no k-points between the lines that a note describes, so a value can occasionally be off by several times what they show, above all where many bands cross near an edge, as in a supercell."}, "notes": ["Each mass is that of one parabolic band with as many holes and the same conductivity or Seebeck coefficient.", "The values without an axis are for grains of all orientations side by side.", "While one sign of carrier conducts, the coefficient depends on how the relaxation time changes with energy, and not on its length. The second set of values has scattering in proportion to the density of states, which in doped crystals missed measurements by more, nearly always falling short, and sometimes had the wrong sign.", "Doping only moves the Fermi level in the static crystal's bands, which is crude at 10²¹ per cm³. Phonon drag and polarons are left out, and whether the crystal can be so doped or so heated isn't calculated.", "The remaining notes are on the crystal's structure and ground state.", "The gap in r²SCAN is typically 20 to 30% too narrow, by our tests."], "caution": "Some of these results are doubtful; see the notes after them.", "structure": {"cell": {"a": 4.904, "c": 11.082}, "sites": [["Ga", "3a", 0.4561, 0, "1/3"], ["P", "3b", 0.4559, 0, "5/6"], ["O", "6c", 0.0886, 0.6808, 0.2746], ["O", "6c", 0.1343, 0.7259, 0.7951]], "relaxed_in": "r²SCAN", "starting_structure": "a measured one from the Crystallography Open Database"}, "values": {"net_doping_per_cm3": [1e+18, 1e+19, 1e+20, 1e+21], "seebeck_coefficient_microvolt_per_K": {"300 K": [835, 637, 438, 238], "600 K": [868, 670, 471, 271], "900 K": [893, 695, 496, 297]}, "seebeck_coefficient_with_scattering_by_density_of_states_microvolt_per_K": {"300 K": [848, 649, 451, 253], "600 K": [884, 685, 487, 287], "900 K": [911, 712, 514, 315]}, "seebeck_coefficient_by_axis_microvolt_per_K": {"a": {"300 K": [863, 664, 466, 265], "600 K": [878, 679, 480, 279], "900 K": [894, 695, 497, 297]}, "c": {"300 K": [804, 606, 407, 205], "600 K": [852, 654, 456, 257], "900 K": [892, 694, 495, 298]}}, "conductivity_over_relaxation_time_1e18_per_ohm_m_s": {"300 K": [0.0024, 0.024, 0.24, 2.3], "600 K": [0.0017, 0.017, 0.17, 1.7], "900 K": [0.0013, 0.013, 0.13, 1.3]}, "conductivity_over_relaxation_time_by_axis_1e18_per_ohm_m_s": {"a": {"300 K": [0.0019, 0.019, 0.19, 1.9], "600 K": [0.0016, 0.016, 0.16, 1.6], "900 K": [0.0013, 0.013, 0.13, 1.2]}, "c": {"300 K": [0.0034, 0.034, 0.34, 3.1], "600 K": [0.002, 0.02, 0.2, 1.9], "900 K": [0.0015, 0.015, 0.15, 1.4]}}, "fermi_level_below_the_valence_band_top_eV": {"300 K": [-0.21, -0.15, -0.09, -0.02], "600 K": [-0.45, -0.33, -0.21, -0.09], "900 K": [-0.7, -0.52, -0.34, -0.16]}, "conductivity_mass_in_electron_masses": {"300 K": [12, 12, 12, 12], "600 K": [16, 16, 16, 17], "900 K": [21, 21, 21, 22]}, "seebeck_mass_in_electron_masses": {"300 K": [14, 14, 14, 13], "600 K": [9.1, 9.1, 9.0, 8.7], "900 K": [7.4, 7.4, 7.3, 7.1]}, "highest_power_factor_over_relaxation_time_1e10_W_per_m_K2_s": {"300 K": 13, "600 K": 12, "900 K": 12}, "doping_at_that_power_factor_per_cm3": {"300 K": 1e+21, "600 K": 1e+21, "900 K": 1e+21}, "seebeck_coefficient_at_that_power_factor_microvolt_per_K": {"300 K": 238, "600 K": 271, "900 K": 297}, "gap_of_these_bands_eV": 6.68}, "ground_state": {"method": "r²SCAN", "program": "dft", "energy_above_hull_meV_per_atom": 0, "magnetic_order": "none"}, "notes_on_the_results": {"notes": ["The holes are so heavy that they may hop rather than move in bands, which the calculation assumes.", "The bands are r²SCAN's, corrected by a fit to HSE06's own levels at 37 k-points. Near the edges the fit misses a point that is left out of it by about 2 meV, on average.", "The bands have a gap of 6.68 eV, against a gap of 5.41 eV in r²SCAN with spin–orbit coupling.", "Within 0.3 eV of their top, the valence bands have maxima at K (one valley), at M (3 valleys, 0.01 eV lower), at K (2 valleys, with one spin, 0.14 eV lower), at A (one valley, 0.18 eV lower) and further off at other points. Valleys with a barrier of under 15 meV between them count as one. Where the coupling parts the spins, a valley that is named for a point may lie beside it. Where two bands cross, the interpolation can make the crossing look like a valley.", "The sums count the calculated bands' states within 1.2 eV of the band edges, with BoltzTraP2's limit on the Fermi function's argument (fd._FD_XMAX) set to 60. For the second set, our script finds the mean squared velocity at each energy in bins of 0.005 meV, on up to eight randomly shifted k-meshes.", "BoltzTraP2 interpolated the bands from 205 k-points that symmetry leaves distinct, and misses further points near the edges by about 2 meV. The crystal's lattice planes lie up to 11.1 Å apart, so each k-point near a band edge was put on a line of 12 across the zone, at right angles to those planes. As a check, the sums were repeated with lines of half as many, and with a Fourier series that is smoother from one line to the next, each time with other random shifts. That changes the given tables of Seebeck coefficients and conductivities by 4% or less, with a coefficient's size taken as at least 86 μV/K and at most 500.", "The highest power factor is sought among the dopings of 10¹⁷ to 10²¹ per cm³ that give the coefficient the carriers' own sign, and leave the Fermi level within 0.5 eV of the gap. At 300, 600 and 900 K it is still rising at one of those limits."]}, "run_times": {"this_property": ["r²SCAN+SOC single point with band energies, 6 runs (18 atoms, 50 k-points): from 12 s (bands at 7 k-points) to 57 s (bands at 73 k-points) on 16 vCPUs, summing to 3.4 min.", "Gaussian-process model of a hybrid's correction to the bands, 3 runs: 1 to 2 s each on 4 vCPUs (Intel Xeon), summing to 4 s.", "HSE06+SOC single point with band energies, 3 runs (18 atoms, 36 k-points, light settings): from 3.3 min (bands at 9 k-points) to 5.8 min (bands at 12 k-points) on 16 vCPUs (AMD EPYC), summing to 13 min.", "BoltzTraP2, band interpolation and Boltzmann transport, 3 runs (18 atoms, 22 bands): from 29 s (205 irreducible k-points) to 37 s (136 irreducible k-points) on 4 vCPUs (AMD EPYC), summing to 95 s.", "BoltzTraP2, band interpolation and search for valleys (18 atoms, 22 bands, 65 irreducible k-points): 3 s on 4 vCPUs (AMD EPYC).", "Together these used 4.5 vCPU-hours."]}}